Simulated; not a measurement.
{"formula": "PtSe2", "space_group": "P-3m1", "property": "the optical frequencies, with the atoms that move in each", "method": {"name": "lattice dynamics at Γ, starting from the crystal as relaxed in r²SCANh", "program": "our DFT code", "run_in": "r²SCANh", "as_run": ["Our DFT code calculated the vibrations at Γ by perturbation theory in r²SCANh, for the relaxed crystal."], "in_general": "The harmonic frequencies at the zone centre of the primitive cell are calculated in the ground state's own method and magnetic order, for a metal or an insulator. They leave out the longitudinal shift, anharmonicity and the rest of the zone, so they can't show that a crystal is stable. Against 15 or more crystals' measurements, r²SCAN's and HSE06's highest frequency was typically 2 or 3% off, more if soft. Our DFT code gives the force constants, or VASP the forces on displaced atoms, from which our own scripts take them. The scripts impose the crystal's symmetry and the acoustic sum rule, and find the modes."}, "notes": ["Our DFT code calculated the vibrations at Γ by perturbation theory in r²SCANh, for the relaxed crystal."], "values": {"lowest_optical_vibration_at_Γ_in_cm⁻¹": 185, "highest_vibration_at_Γ_without_the_longitudinal_shift_in_cm⁻¹": 237}, "structure": {"cell": {"a": 3.7, "c": 5.917}, "sites": [["Pt", "1a", 0, 0, 0], ["Se", "2d", "1/3", "2/3", 0.2211]], "relaxed_in": "r²SCANh", "starting_structure": "a measured one from the Crystallography Open Database"}, "notes_on_the_results": {"notes": ["Optical vibrations at Γ in cm⁻¹, each with the element that has the largest share of its kinetic energy: 185 (×2, 100% Se), 211 (100% Se), 224 (×2, 55% Se), 237 (55% Se). In a polar crystal these are the transverse frequencies.", "Each element's frequency in cm⁻¹, if one of its atoms moved in every primitive cell, all in step, with the other atoms held, as a root mean square over sites and directions: Pt 153 and Se 182. That leaves out the forces between an atom and its own copies, the nearest 3.7 Å away, so an atom that moved alone could be far faster. The root mean square of all the frequencies at Γ, with the three acoustic ones as zero, is 173 cm⁻¹."]}, "run_times": {"this_calculation": ["Our DFT code, r²SCANh DFPT Γ-point phonons with their ground state (3 atoms, 450 k-points): 88 s on 32 vCPUs (AMD EPYC)."]}}